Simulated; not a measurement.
{"formula": "Ra2FePuO6", "space_group": "Fm-3m", "property": "refractive index and optical absorption", "method": {"name": "r²SCAN+U by independent particles, moved to HSE06's gap, without excitons, local fields, phonons or spin–orbit coupling", "program": "dft", "known_error": "We have no test on magnets, and in our tests on 54 other crystals with direct gaps over 1.2 eV, it missed the refractive index measured below the gap by 3% on average."}, "notes": ["Spin–orbit coupling, which is left out, splits a partly filled f shell, and may change the gap and this spectrum markedly.", "The onsets share the error of HSE06's gap. We have no test on such magnets, and in our tests on four magnetic dioxides of actinides HSE06 missed the measured gap by 0.3 eV on average.", "The remaining notes are on the crystal's structure and ground state.", "Nearly all the compounds of Ra from which the hull is built are copies of like elements' compounds, so a missing competing phase is likelier than usual.", "A partly filled 5f shell has several states in r²SCAN, and a calculation can end in one that is up to 0.1 eV per atom above the lowest, with another gap and another ranking of the magnetic orders.", "r²SCAN puts the filled 5f levels of plutonium too high and the empty ones too low, so the real gap may be much wider than r²SCAN's, as it was by 1.5 to 2 eV in our tests of three dioxides.", "r²SCAN+U can choose the wrong magnetic order, or give one to a crystal that really has none."], "caution": "Some of these results are doubtful; see the notes after them.", "structure": {"cell": {"a": 8.431}, "sites": [["Ra", "8c", 0.25, 0.25, 0.25], ["Fe", "4a", 0, 0, 0], ["Pu", "4b", 0.5, 0.5, 0.5], ["O", "24e", 0.2446, 0, 0]], "relaxed_in": "r²SCAN+U (U = 2.5 eV on Fe)", "starting_structure": "a guess, made by putting other elements into another crystal's structure, with its cell estimated from like compounds, by learned potentials and a fit to DFT's volumes"}, "values": {"refractive_index_at_long_wavelengths": 2.19, "electronic_permittivity": 4.82, "refractive_index_at_589_nm": 2.27, "abbe_number": 18, "onset_of_direct_absorption_at_1_per_μm_eV": 2.86, "onset_above_band_gap_eV": 0.16, "onset_of_direct_absorption_at_10_per_μm_eV": 3.89, "direct_absorption_at_589_nm_per_μm": 0, "efficiency_of_an_ideal_solar_cell_0.5_μm_thick_by_direct_absorption_percent": 3.5}, "ground_state": {"method": "r²SCAN+U", "program": "dft", "energy_above_hull_meV_per_atom": 0, "magnetic_order": "ferromagnetic"}, "notes_on_the_results": {"notes": ["Every transition is moved up by 1.85 eV, which makes the least direct gap 2.79 eV, as in HSE06. The band gap in HSE06 is 2.70 eV, and without phonons nothing is absorbed between the two.", "The transition across r²SCAN+U's least direct gap, at L, is forbidden or nearly so: its Kane energy 2|p|²/m is under 0.01 eV. No transition at that point up to 3.0 eV higher has a mean Kane energy of 1 eV.", "The polarisations' onsets lie close together: their spread, from where one reaches 1 per μm to where all do, is 0.02 eV.", "Up to 10 eV, the mean ε₂, smoothed by 0.1 eV, has peaks of 1.9 at 4.0 eV, 6.8 at 5.5 eV and 3.2 at 8.2 eV.", "Sunlight (AM1.5G) offers 4.0 mA/cm² above the band gap of 2.70 eV, of which a film 500 nm thick on a mirror, with no reflection at its front, absorbs 1.6 by direct transitions. With only the radiative loss of a perfect absorber with that gap, a film's efficiency would be 3.5%. That is as uncertain as the absorption near the edge.", "The shift exceeds the gap that it corrects, so the strength of the absorption near the edge is uncertain. Where that absorption is strong, the index is uncertain too, even at long wavelengths. In a magnet one shift for all transitions is crude, and those within an ion's own shell, which colour many such crystals, are missing. Its magnetic order, with its orbitals, has less symmetry than the given structure, and so adds to any difference between polarisations. Domains, or warmth, would average that part out. With Pu, spin–orbit coupling could lower the edge by anything from almost nothing to about 1.2 eV, and no value from this spectrum is corrected for that. If p, d or f levels of Pu form a band edge, spin–orbit coupling mixes them, which can brighten a weak or forbidden transition, though not one that parity forbids. r²SCAN+U misplaces the f levels of Pu, so the transitions from or to them are unreliable.", "The order of its spins splits polarisations that the given structure makes alike, so the spread of the onsets is unsure, and the birefringence may owe something to that order.", "The remaining notes are on the crystal's structure and ground state.", "The ground state's moments on plutonium are the spins alone, without the orbital moments that spin–orbit coupling brings. The real moments on plutonium, and their order, may be quite different, or they may vanish."]}, "run_times": {"this_property": ["HSE06 single point, 2 runs (10 atoms, 4×4×4 k-mesh, spin-polarised): 2.4 to 9.2 min each on 16 vCPUs (Intel Xeon).", "PBEsol+U single point, 2 runs (10 atoms, 16 k-points, spin-polarised): 8 to 13 s each on 4 vCPUs (Intel Xeon).", "PBEsol+U search for the lowest filling of the orbitals (10 atoms, 16 k-points, spin-polarised, light settings): 2.4 min on 4 vCPUs (Intel Xeon).", "r²SCAN+U single point with independent-particle optics, 2 runs (10 atoms, 7×7×7 k-mesh, spin-polarised): 1.9 min (1 k-point for the optics, 41 empty bands) and 21 min (59 empty bands, k·p interpolation between the k-points) on 4 vCPUs (Intel Xeon).", "Together these used 4.8 vCPU-hours."]}}